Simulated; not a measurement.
{"material": "amorphous Hf₀.₈Al₀.₂O₁.₁₆N₀.₅ on InGaAs₂", "family": "amorphous insulators on silicon, germanium and other cubic channels", "design": {"channel": "InGaAs2", "host": "Hf", "guest": "Al", "share": 0.2, "nitrogen": 0.3}, "what": "one periodic stack of amorphous Hf₀.₈Al₀.₂O₁.₁₆N₀.₅ and InGaAs₂(001), with two interfaces", "formula": "Al11Ga24Hf45In24As40N31O72", "method": "A stack is periodic, with two abrupt interfaces on InGaAs₂(001), and has no native oxide, interlayer, hydrogen or fixed charge. Both of the channel's faces end in Ga and In. The insulator has just enough extra anions to take the electrons of the faces' cut bonds. The channel is an unstrained, ordered cell of eight atoms, and not a random alloy. The insulator was melted and quenched between the faces by the learned potential PET-MAD, with every mass set to 25 u, under restraints that keep the channel whole, its back bonds free of anions, the anions apart and the film unpolarised. Then r²SCAN relaxed it for up to about eight steps at one k-point, with the channel's inner planes held, and lined up the two sides by the potentials at their atoms. The insulator's edges are medians over 6 cells of the glass alone, which PET-MAD quenched and r²SCAN relaxed. They are from PBE0 with 1/ε∞ of exact exchange, in one snapshot of PET-MAD's zero-point and 300 K vibrations. The channel's edges are HSE06's at r²SCAN's lattice, with the valence edge raised as spin–orbit coupling raises r²SCAN's. The code is our DFT code, but for the channel's lattice and spin–orbit shift and the glass's ε∞, which are VASP's.", "check_against_measurements": {"summary": "This method failed its check, against internal photoemission from one group on 12 channels and photoemission from seven groups on silicon. Between channels, a change in the insulator's conduction edge over the channel's valence edge was 0.68 eV off (root mean square), where 0.5 was allowed and predicting no change gives 0.70. A change of insulator was 0.69 eV off for electrons, against 0.64, and 0.87 for holes, against 0.92. Without silica, both were about twice as far off as predicting no change. Against internal photoemission, the conduction edges of insulators other than silica lay 0.5 eV too low on silicon, on average, and 0.5 eV too high on germanium. Barriers for holes were 0.7 eV too high on average, and Al₂O₃'s and HfO₂'s on silicon 0.9 to 2.3 eV too high. Nine of the alloy channels weren't compared, SiGe among them. The channel's gap, which the barrier for electrons subtracts, is unchecked, as are the density, the permittivity and the bonds.", "properties": {}}, "caveats": ["The potential feels no long-range field, and it sets where the ions near the interface end up, and so the interface's dipole. Melting eight pairs again in r²SCAN moved their mean barriers by up to 0.7 eV, and the standard errors leave that out.", "A stack has a gap if r²SCAN gives it over 0.3 eV at its one k-point. The others are averaged in, and the mean is unsound if they are the majority.", "By our own rule, a cell is partly crystallised if its cations' strongest Bragg peak is over half a perfect crystal's. Glassy ones have 0.15 to 0.4 of it, and some lie between.", "The hybrid's gaps of these glasses can miss those of real films by about 2 eV either way. Silica's is 9.9 eV against a measured 8.9 (Afanas'ev and Stesmans, 2000)."], "against_photoemission": "This very pair wasn't compared. In the check's HfO₂ on InGaAs₂, the insulator's conduction edge over the channel's valence edge is within 0.1 eV of one group's measured value, and the barrier for holes is 0.55 eV above what follows from that group's gap of the insulator. Nitrogen moves the valence edge, and this design may miss by another amount.", "this_stack": {"electron_barrier_ev": 2.469, "hole_barrier_ev": 1.329, "r2scan_gap_at_one_k_point_ev": 1.391}, "mean_of_all_stacks": {"electron_barrier_ev": 2.188, "hole_barrier_ev": 1.612, "percent_with_a_gap": 100.0}, "partly_crystallised": false, "strongest_bragg_peak_of_the_cations": 0.238, "mean_atom_of_the_channel_faces": {"bonds_to_insulator_anions": 2.0, "bonds_to_insulator_cations": 0.25, "bonds_along_the_face": 0.0, "share_with_under_four_bonds": 0.125}, "largest_force_left_ev_angstrom": 0.147, "quench_ps": 13.8, "structure_from_learned_potential": {"lattice_angstrom": [[11.782, 0.0, 0.0], [0.0, 11.782, 0.0], [0.0, 0.0, 31.765]], "sites_fractional": [["Ga", 0.948, 0.9915, 0.4775], ["In", 0.3141, 0.2957, 0.4688], ["Ga", 0.0179, 0.4976, 0.4653], ["In", 0.2976, 0.7895, 0.4527], ["Ga", 0.5251, 0.0204, 0.4497], ["In", 0.7467, 0.251, 0.4635], ["Ga", 0.4767, 0.5038, 0.454], ["In", 0.7341, 0.7633, 0.4703], ["As", 0.1317, 0.3692, 0.4208], ["As", 0.3886, 0.1405, 0.4141], ["As", 0.1083, 0.8843, 0.4248], ["As", 0.3932, 0.6392, 0.4078], ["As", 0.6149, 0.3825, 0.4174], ["As", 0.8893, 0.1292, 0.4215], ["As", 0.6301, 0.8764, 0.4109], ["As", 0.8912, 0.6361, 0.4254], ["Ga", 0.0101, 0.2512, 0.3726], ["In", 0.2466, 0.0037, 0.373], ["Ga", 0.0024, 0.7538, 0.3743], ["In", 0.2477, 0.4984, 0.3696], ["Ga", 0.5043, 0.2568, 0.3682], ["In", 0.7625, 0.0099, 0.3695], ["Ga", 0.5132, 0.7611, 0.3654], ["In", 0.76, 0.5124, 0.3738], ["As", 0.1151, 0.125, 0.3245], ["As", 0.385, 0.375, 0.3245], ["As", 0.1151, 0.625, 0.3245], ["As", 0.385, 0.875, 0.3245], ["As", 0.6151, 0.125, 0.3245], ["As", 0.885, 0.375, 0.3245], ["As", 0.6151, 0.625, 0.3245], ["As", 0.885, 0.875, 0.3245], ["Ga", 0.0, 0.0, 0.2782], ["In", 0.25, 0.25, 0.2782], ["Ga", 0.0, 0.5, 0.2782], ["In", 0.25, 0.75, 0.2782], ["Ga", 0.5, 0.0, 0.2782], ["In", 0.75, 0.25, 0.2782], ["Ga", 0.5, 0.5, 0.2782], ["In", 0.75, 0.75, 0.2782], ["As", 0.1151, 0.375, 0.2318], ["As", 0.385, 0.125, 0.2318], ["As", 0.1151, 0.875, 0.2318], ["As", 0.385, 0.625, 0.2318], ["As", 0.6151, 0.375, 0.2318], ["As", 0.885, 0.125, 0.2318], ["As", 0.6151, 0.875, 0.2318], ["As", 0.885, 0.625, 0.2318], ["Ga", 0.0, 0.25, 0.1855], ["In", 0.25, 0.0, 0.1855], ["Ga", 0.0, 0.75, 0.1855], ["In", 0.25, 0.5, 0.1855], ["Ga", 0.5, 0.25, 0.1855], ["In", 0.75, 0.0, 0.1855], ["Ga", 0.5, 0.75, 0.1855], ["In", 0.75, 0.5, 0.1855], ["As", 0.1151, 0.125, 0.1391], ["As", 0.385, 0.375, 0.1391], ["As", 0.1151, 0.625, 0.1391], ["As", 0.385, 0.875, 0.1391], ["As", 0.6151, 0.125, 0.1391], ["As", 0.885, 0.375, 0.1391], ["As", 0.6151, 0.625, 0.1391], ["As", 0.885, 0.875, 0.1391], ["Ga", 0.997, 0.0027, 0.0966], ["In", 0.255, 0.2493, 0.0919], ["Ga", 0.9972, 0.4978, 0.0938], ["In", 0.2472, 0.751, 0.0926], ["Ga", 0.4953, 0.0063, 0.095], ["In", 0.739, 0.2628, 0.0926], ["Ga", 0.4905, 0.5079, 0.0915], ["In", 0.7456, 0.7494, 0.0927], ["As", 0.1158, 0.3751, 0.0461], ["As", 0.3828, 0.1207, 0.042], ["As", 0.1005, 0.8768, 0.0513], ["As", 0.3695, 0.6231, 0.0438], ["As", 0.61, 0.3887, 0.0416], ["As", 0.8812, 0.128, 0.0521], ["As", 0.6011, 0.8803, 0.051], ["As", 0.8761, 0.6142, 0.0467], ["Ga", 0.0222, 0.2202, 0.0083], ["In", 0.2345, 0.9857, 0.0009], ["Ga", 0.9835, 0.7531, 0.0061], ["In", 0.1934, 0.5326, 0.9958], ["Ga", 0.5185, 0.2367, 0.0011], ["In", 0.7715, 0.9761, 0.012], ["Ga", 0.4585, 0.7858, 0.0038], ["In", 0.7426, 0.5152, 0.99], ["Al", 0.2604, 0.5881, 0.5216], ["O", 0.1354, 0.5346, 0.7775], ["Hf", 0.518, 0.0348, 0.6217], ["N", 0.4666, 0.8876, 0.7424], ["N", 0.5717, 0.6331, 0.8725], ["Al", 0.4169, 0.879, 0.8759], ["O", 0.1205, 0.8977, 0.6666], ["N", 0.6319, 0.1666, 0.6078], ["N", 0.8537, 0.9486, 0.6712], ["Hf", 0.4286, 0.6374, 0.828], ["Hf", 0.5657, 0.7495, 0.7358], ["Hf", 0.1475, 0.6634, 0.823], ["Hf", 0.4771, 0.2999, 0.7921], ["O", 0.6484, 0.2199, 0.7953], ["Al", 0.9809, 0.8304, 0.793], ["O", 0.7612, 0.6326, 0.9357], ["N", 0.29, 0.7461, 0.5197], ["N", 0.8641, 0.4773, 0.7694], ["O", 0.445, 0.841, 0.6004], ["N", 0.7178, 0.2908, 0.5261], ["Hf", 0.3455, 0.884, 0.7907], ["O", 0.1523, 0.8892, 0.9117], ["N", 0.5593, 0.2133, 0.9471], ["N", 0.4289, 0.2411, 0.5209], ["O", 0.24, 0.2833, 0.5501], ["O", 0.3459, 0.4678, 0.6729], ["Al", 0.0036, 0.953, 0.6937], ["O", 0.8105, 0.367, 0.6093], ["O", 0.6224, 0.1051, 0.4835], ["Al", 0.7508, 0.8367, 0.6441], ["Hf", 0.4272, 0.8732, 0.5351], ["Hf", 0.8355, 0.4071, 0.5423], ["O", 0.1159, 0.3703, 0.6256], ["Hf", 0.6582, 0.3299, 0.6273], ["Hf", 0.0169, 0.4562, 0.74], ["O", 0.4699, 0.1619, 0.7498], ["Hf", 0.3989, 0.3975, 0.5557], ["O", 0.6998, 0.9813, 0.9526], ["O", 0.2226, 0.2139, 0.7001], ["Hf", 0.0872, 0.2211, 0.6639], ["Al", 0.0331, 0.2521, 0.8258], ["O", 0.3782, 0.1311, 0.6022], ["Hf", 0.2068, 0.5175, 0.6473], ["O", 0.8294, 0.0538, 0.5736], ["N", 0.4902, 0.8202, 0.8278], ["O", 0.0158, 0.7552, 0.5314], ["O", 0.0979, 0.0959, 0.9812], ["N", 0.3053, 0.2393, 0.8074], ["Hf", 0.5178, 0.3342, 0.8978], ["O", 0.819, 0.9114, 0.4979], ["Hf", 0.028, 0.1222, 0.9217], ["Hf", 0.2271, 0.4639, 0.8955], ["Hf", 0.9885, 0.123, 0.5698], ["O", 0.5523, 0.0058, 0.5547], ["Hf", 0.4372, 0.6915, 0.6285], ["N", 0.7907, 0.7862, 0.5881], ["O", 0.699, 0.3462, 0.8737], ["O", 0.9413, 0.2422, 0.8742], ["O", 0.8726, 0.9291, 0.8072], ["Hf", 0.4705, 0.4941, 0.7157], ["O", 0.9378, 0.1596, 0.6321], ["O", 0.3443, 0.3298, 0.8998], ["O", 0.8902, 0.4936, 0.8665], ["O", 0.9868, 0.2812, 0.5498], ["O", 0.8564, 0.83, 0.9822], ["O", 0.1162, 0.3691, 0.8536], ["Hf", 0.1416, 0.867, 0.5303], ["Al", 0.8884, 0.5674, 0.8168], ["Hf", 0.1804, 0.1461, 0.7575], ["N", 0.9782, 0.6862, 0.8109], ["Hf", 0.2347, 0.4055, 0.7999], ["Hf", 0.722, 0.9191, 0.5522], ["O", 0.67, 0.9472, 0.6203], ["O", 0.8132, 0.4272, 0.9405], ["O", 0.7624, 0.0816, 0.7429], ["N", 0.1268, 0.5153, 0.5082], ["O", 0.4244, 0.9144, 0.474], ["Al", 0.3253, 0.1513, 0.5501], ["N", 0.2661, 0.0044, 0.7529], ["O", 0.3701, 0.4172, 0.7598], ["O", 0.1065, 0.6844, 0.9778], ["O", 0.3194, 0.8374, 0.9794], ["Hf", 0.8957, 0.2027, 0.7311], ["N", 0.9632, 0.3304, 0.6942], ["N", 0.0433, 0.0143, 0.5235], ["Hf", 0.6493, 0.665, 0.5669], ["O", 0.0906, 0.1138, 0.8134], ["N", 0.5259, 0.6057, 0.7743], ["O", 0.6897, 0.8222, 0.6962], ["N", 0.0716, 0.5324, 0.6851], ["O", 0.122, 0.8518, 0.814], ["Hf", 0.5879, 0.1881, 0.5406], ["Hf", 0.7929, 0.9129, 0.7373], ["Hf", 0.6283, 0.1911, 0.729], ["O", 0.8989, 0.4107, 0.4846], ["O", 0.7427, 0.0819, 0.8683], ["N", 0.6122, 0.7914, 0.5252], ["O", 0.4811, 0.9684, 0.9122], ["N", 0.7774, 0.5726, 0.5458], ["N", 0.74, 0.8449, 0.8794], ["Hf", 0.9462, 0.4591, 0.6449], ["Hf", 0.4766, 0.6324, 0.9258], ["N", 0.0265, 0.1024, 0.7159], ["Hf", 0.1413, 0.9791, 0.8571], ["Al", 0.6863, 0.5834, 0.6642], ["O", 0.5031, 0.178, 0.8653], ["Hf", 0.9215, 0.673, 0.572], ["O", 0.0234, 0.6869, 0.6215], ["Hf", 0.4062, 0.0259, 0.716], ["N", 0.5895, 0.3724, 0.7421], ["Hf", 0.7837, 0.0883, 0.6366], ["O", 0.2597, 0.5038, 0.5768], ["O", 0.9638, 0.9976, 0.8852], ["O", 0.2598, 0.6856, 0.6402], ["Hf", 0.2169, 0.7458, 0.9286], ["Hf", 0.6527, 0.7589, 0.8351], ["O", 0.5719, 0.4744, 0.9303], ["Al", 0.8347, 0.957, 0.8601], ["O", 0.9765, 0.4961, 0.5808], ["O", 0.5606, 0.0814, 0.6832], ["N", 0.2936, 0.9933, 0.5471], ["O", 0.0906, 0.315, 0.7733], ["N", 0.3641, 0.7396, 0.8939], ["O", 0.5944, 0.4631, 0.6616], ["O", 0.2958, 0.7221, 0.7951], ["O", 0.6264, 0.6935, 0.6325], ["O", 0.7455, 0.2269, 0.6812], ["O", 0.0966, 0.4486, 0.9385], ["Hf", 0.3264, 0.1608, 0.8631], ["O", 0.5082, 0.4064, 0.8386], ["O", 0.4829, 0.5952, 0.5805], ["Hf", 0.6026, 0.0741, 0.9126], ["O", 0.6998, 0.8039, 0.7749], ["O", 0.8963, 0.2339, 0.7949], ["O", 0.5449, 0.3618, 0.5814], ["O", 0.4695, 0.661, 0.6908], ["O", 0.7383, 0.5941, 0.8255], ["O", 0.1661, 0.856, 0.5915], ["O", 0.9633, 0.2557, 0.9557], ["O", 0.8259, 0.5716, 0.6497], ["N", 0.3812, 0.484, 0.4999], ["O", 0.9604, 0.8647, 0.7383], ["Hf", 0.7163, 0.5212, 0.8891], ["Al", 0.1327, 0.7735, 0.6363], ["Hf", 0.7682, 0.2273, 0.8381], ["N", 0.5621, 0.7415, 0.9622], ["Hf", 0.2508, 0.9958, 0.6129], ["Hf", 0.6877, 0.5062, 0.7678], ["O", 0.1408, 0.6378, 0.8862], ["O", 0.6848, 0.6036, 0.7182], ["O", 0.1343, 0.1174, 0.6104], ["N", 0.1721, 0.133, 0.893], ["Hf", 0.7187, 0.7996, 0.9404], ["N", 0.3176, 0.9827, 0.8469], ["Hf", 0.1119, 0.402, 0.5566], ["N", 0.2921, 0.5268, 0.8406], ["O", 0.3083, 0.5579, 0.9429], ["O", 0.3696, 0.9759, 0.6571], ["Hf", 0.9555, 0.3897, 0.9119]]}, "structure_after_r2scan": {"lattice_angstrom": [[11.782, 0.0, 0.0], [0.0, 11.782, 0.0], [0.0, 0.0, 31.765]], "sites_fractional": [["Ga", 0.9558, 0.9797, 0.4771], ["In", 0.3007, 0.2921, 0.4777], ["Ga", 0.0232, 0.4904, 0.4658], ["In", 0.2977, 0.7893, 0.4511], ["Ga", 0.5188, 0.0173, 0.449], ["In", 0.7352, 0.2342, 0.4618], ["Ga", 0.4779, 0.4996, 0.4502], ["In", 0.7356, 0.7627, 0.4695], ["As", 0.1326, 0.3625, 0.4201], ["As", 0.3816, 0.1448, 0.4172], ["As", 0.107, 0.8801, 0.4229], ["As", 0.3905, 0.6372, 0.4055], ["As", 0.6152, 0.377, 0.4154], ["As", 0.8925, 0.125, 0.422], ["As", 0.6285, 0.8757, 0.4104], ["As", 0.8925, 0.6348, 0.4262], ["Ga", 0.0078, 0.2506, 0.3728], ["In", 0.2466, 0.0056, 0.3741], ["Ga", 0.0004, 0.7513, 0.3737], ["In", 0.2442, 0.4943, 0.3696], ["Ga", 0.4995, 0.2532, 0.3689], ["In", 0.7631, 0.0097, 0.3702], ["Ga", 0.5129, 0.7605, 0.3651], ["In", 0.761, 0.5116, 0.3745], ["As", 0.1151, 0.125, 0.3245], ["As", 0.385, 0.375, 0.3245], ["As", 0.1151, 0.625, 0.3245], ["As", 0.385, 0.875, 0.3245], ["As", 0.6151, 0.125, 0.3245], ["As", 0.885, 0.375, 0.3245], ["As", 0.6151, 0.625, 0.3245], ["As", 0.885, 0.875, 0.3245], ["Ga", 0.0, 0.0, 0.2782], ["In", 0.25, 0.25, 0.2782], ["Ga", 0.0, 0.5, 0.2782], ["In", 0.25, 0.75, 0.2782], ["Ga", 0.5, 0.0, 0.2782], ["In", 0.75, 0.25, 0.2782], ["Ga", 0.5, 0.5, 0.2782], ["In", 0.75, 0.75, 0.2782], ["As", 0.1151, 0.375, 0.2318], ["As", 0.385, 0.125, 0.2318], ["As", 0.1151, 0.875, 0.2318], ["As", 0.385, 0.625, 0.2318], ["As", 0.6151, 0.375, 0.2318], ["As", 0.885, 0.125, 0.2318], ["As", 0.6151, 0.875, 0.2318], ["As", 0.885, 0.625, 0.2318], ["Ga", 0.0, 0.25, 0.1855], ["In", 0.25, 0.0, 0.1855], ["Ga", 0.0, 0.75, 0.1855], ["In", 0.25, 0.5, 0.1855], ["Ga", 0.5, 0.25, 0.1855], ["In", 0.75, 0.0, 0.1855], ["Ga", 0.5, 0.75, 0.1855], ["In", 0.75, 0.5, 0.1855], ["As", 0.1151, 0.125, 0.1391], ["As", 0.385, 0.375, 0.1391], ["As", 0.1151, 0.625, 0.1391], ["As", 0.385, 0.875, 0.1391], ["As", 0.6151, 0.125, 0.1391], ["As", 0.885, 0.375, 0.1391], ["As", 0.6151, 0.625, 0.1391], ["As", 0.885, 0.875, 0.1391], ["Ga", 0.9999, 0.9995, 0.0959], ["In", 0.2577, 0.2463, 0.0916], ["Ga", 0.9996, 0.4947, 0.0933], ["In", 0.2514, 0.7464, 0.0925], ["Ga", 0.4985, 0.0032, 0.0943], ["In", 0.7424, 0.259, 0.0919], ["Ga", 0.4926, 0.5052, 0.0909], ["In", 0.7484, 0.7458, 0.0923], ["As", 0.1165, 0.3686, 0.0459], ["As", 0.3863, 0.1164, 0.0416], ["As", 0.1047, 0.8716, 0.0512], ["As", 0.3724, 0.6189, 0.0431], ["As", 0.6135, 0.3847, 0.0407], ["As", 0.8839, 0.1223, 0.0509], ["As", 0.6044, 0.8759, 0.0498], ["As", 0.8781, 0.6088, 0.0462], ["Ga", 0.0286, 0.2103, 0.0074], ["In", 0.2414, 0.9781, 0.0008], ["Ga", 0.9902, 0.7452, 0.006], ["In", 0.1985, 0.5217, 0.9949], ["Ga", 0.5262, 0.2294, 0.0002], ["In", 0.7768, 0.9686, 0.0105], ["Ga", 0.4644, 0.7803, 0.0018], ["In", 0.7482, 0.5051, 0.9886], ["Al", 0.267, 0.5808, 0.5139], ["O", 0.1451, 0.5177, 0.7765], ["Hf", 0.5248, 0.0266, 0.6229], ["N", 0.4723, 0.872, 0.7428], ["N", 0.5793, 0.6182, 0.8724], ["Al", 0.4226, 0.8643, 0.8756], ["O", 0.1326, 0.8841, 0.6665], ["N", 0.6386, 0.1564, 0.6084], ["N", 0.8636, 0.9376, 0.6704], ["Hf", 0.4375, 0.6146, 0.8269], ["Hf", 0.5722, 0.7352, 0.7349], ["Hf", 0.1565, 0.6452, 0.8223], ["Hf", 0.4853, 0.2818, 0.7946], ["O", 0.659, 0.2086, 0.7959], ["Al", 0.9904, 0.8129, 0.7915], ["O", 0.7693, 0.6219, 0.9355], ["N", 0.2919, 0.7368, 0.5162], ["N", 0.8717, 0.4627, 0.7686], ["O", 0.4479, 0.8192, 0.5988], ["N", 0.7177, 0.282, 0.5236], ["Hf", 0.3493, 0.865, 0.7907], ["O", 0.1548, 0.8716, 0.9097], ["N", 0.5669, 0.1998, 0.9467], ["N", 0.4228, 0.2467, 0.5286], ["O", 0.2028, 0.2341, 0.5371], ["O", 0.3537, 0.4496, 0.6744], ["Al", 0.0128, 0.9375, 0.6934], ["O", 0.8178, 0.3501, 0.6088], ["O", 0.6115, 0.104, 0.4832], ["Al", 0.7629, 0.83, 0.6443], ["Hf", 0.4337, 0.8676, 0.5354], ["Hf", 0.8376, 0.3936, 0.5419], ["O", 0.1203, 0.3479, 0.6241], ["Hf", 0.669, 0.3171, 0.6309], ["Hf", 0.0246, 0.4416, 0.7395], ["O", 0.4798, 0.1438, 0.7523], ["Hf", 0.4279, 0.4164, 0.5569], ["O", 0.7073, 0.971, 0.9509], ["O", 0.2305, 0.1982, 0.7002], ["Hf", 0.0941, 0.2044, 0.6643], ["Al", 0.0402, 0.2364, 0.8259], ["O", 0.3802, 0.1165, 0.6033], ["Hf", 0.2163, 0.4916, 0.647], ["O", 0.8397, 0.0414, 0.5729], ["N", 0.4955, 0.8037, 0.8278], ["O", 0.0228, 0.7398, 0.5322], ["O", 0.1042, 0.0852, 0.9813], ["N", 0.3127, 0.2223, 0.8091], ["Hf", 0.5248, 0.3235, 0.8981], ["O", 0.8216, 0.9076, 0.4967], ["Hf", 0.0332, 0.1069, 0.9212], ["Hf", 0.2344, 0.4478, 0.8958], ["Hf", 0.0004, 0.1134, 0.5688], ["O", 0.5572, 0.9967, 0.5549], ["Hf", 0.4413, 0.6736, 0.6286], ["N", 0.7916, 0.7747, 0.588], ["O", 0.7046, 0.3354, 0.8733], ["O", 0.9475, 0.2276, 0.8741], ["O", 0.8812, 0.9104, 0.8063], ["Hf", 0.4782, 0.4783, 0.7173], ["O", 0.9462, 0.1485, 0.6309], ["O", 0.3521, 0.3158, 0.9011], ["O", 0.897, 0.4783, 0.8658], ["O", 0.9801, 0.2714, 0.5497], ["O", 0.8643, 0.8233, 0.9815], ["O", 0.1221, 0.3537, 0.8544], ["Hf", 0.1481, 0.853, 0.5322], ["Al", 0.8955, 0.552, 0.8163], ["Hf", 0.1865, 0.1286, 0.7572], ["N", 0.9878, 0.6693, 0.8098], ["Hf", 0.2417, 0.3876, 0.7999], ["Hf", 0.7271, 0.9116, 0.5526], ["O", 0.6764, 0.9367, 0.6204], ["O", 0.8221, 0.4153, 0.9403], ["O", 0.7696, 0.0642, 0.743], ["N", 0.1384, 0.4975, 0.508], ["O", 0.4246, 0.9068, 0.4734], ["Al", 0.32, 0.1418, 0.5523], ["N", 0.2733, 0.988, 0.7524], ["O", 0.3783, 0.3989, 0.7612], ["O", 0.1121, 0.6748, 0.9781], ["O", 0.3245, 0.8314, 0.9786], ["Hf", 0.9028, 0.1871, 0.7315], ["N", 0.9711, 0.3137, 0.6944], ["N", 0.0498, 0.9995, 0.5232], ["Hf", 0.6576, 0.6572, 0.5666], ["O", 0.0957, 0.0973, 0.8129], ["N", 0.5334, 0.5895, 0.7732], ["O", 0.6983, 0.8058, 0.6949], ["N", 0.0786, 0.5142, 0.6833], ["O", 0.1323, 0.8352, 0.8118], ["Hf", 0.5869, 0.1871, 0.5435], ["Hf", 0.8009, 0.8964, 0.7375], ["Hf", 0.6358, 0.1764, 0.7304], ["O", 0.9043, 0.4091, 0.4856], ["O", 0.7489, 0.0685, 0.8664], ["N", 0.619, 0.7827, 0.5237], ["O", 0.487, 0.9588, 0.9103], ["N", 0.783, 0.5619, 0.5469], ["N", 0.7455, 0.832, 0.8789], ["Hf", 0.9521, 0.4425, 0.644], ["Hf", 0.4836, 0.6206, 0.9259], ["N", 0.0332, 0.0871, 0.7157], ["Hf", 0.1456, 0.9627, 0.8557], ["Al", 0.6905, 0.5687, 0.6643], ["O", 0.5119, 0.1696, 0.8638], ["Hf", 0.9269, 0.6605, 0.5733], ["O", 0.0168, 0.6877, 0.624], ["Hf", 0.4145, 0.011, 0.717], ["N", 0.5969, 0.3562, 0.7421], ["Hf", 0.7943, 0.0774, 0.6358], ["O", 0.2722, 0.4607, 0.5793], ["O", 0.9686, 0.9838, 0.8842], ["O", 0.2624, 0.6613, 0.6378], ["Hf", 0.2212, 0.7317, 0.9281], ["Hf", 0.6579, 0.7457, 0.8349], ["O", 0.5805, 0.4619, 0.931], ["Al", 0.8405, 0.9433, 0.8587], ["O", 0.9877, 0.4859, 0.5807], ["O", 0.5659, 0.0728, 0.6835], ["N", 0.2992, 0.9795, 0.5485], ["O", 0.0981, 0.299, 0.7736], ["N", 0.3714, 0.7265, 0.8952], ["O", 0.5976, 0.4494, 0.6624], ["O", 0.3049, 0.7012, 0.7944], ["O", 0.6244, 0.6706, 0.6313], ["O", 0.7548, 0.2129, 0.682], ["O", 0.1036, 0.4371, 0.9394], ["Hf", 0.3337, 0.1429, 0.8644], ["O", 0.5131, 0.3984, 0.8389], ["O", 0.4844, 0.5784, 0.5777], ["Hf", 0.61, 0.062, 0.9109], ["O", 0.7039, 0.7908, 0.7744], ["O", 0.9039, 0.2191, 0.7951], ["O", 0.5676, 0.3542, 0.5816], ["O", 0.4731, 0.6474, 0.6907], ["O", 0.7459, 0.5812, 0.8247], ["O", 0.1771, 0.8364, 0.5923], ["O", 0.9714, 0.2434, 0.9548], ["O", 0.8291, 0.5519, 0.6492], ["N", 0.3878, 0.4807, 0.4973], ["O", 0.9687, 0.8473, 0.737], ["Hf", 0.725, 0.5089, 0.8887], ["Al", 0.1389, 0.7558, 0.6373], ["Hf", 0.7781, 0.2165, 0.8387], ["N", 0.5706, 0.7309, 0.9619], ["Hf", 0.2579, 0.978, 0.6152], ["Hf", 0.6964, 0.4903, 0.7679], ["O", 0.1485, 0.6227, 0.886], ["O", 0.6914, 0.5874, 0.7183], ["O", 0.1416, 0.0995, 0.6107], ["N", 0.1773, 0.1166, 0.8926], ["Hf", 0.7275, 0.7886, 0.94], ["N", 0.3217, 0.967, 0.8468], ["Hf", 0.1173, 0.3802, 0.5558], ["N", 0.2977, 0.5096, 0.8409], ["O", 0.317, 0.5429, 0.9431], ["O", 0.381, 0.9583, 0.6578], ["Hf", 0.9647, 0.3766, 0.9118]]}, "definitions": "The barrier for holes is the channel's valence edge less the insulator's, and that for electrons is the insulator's conduction edge less the channel's. By our own rule, the glass's valence edge passes over one filled level for every 20 anions, which in oxides usually puts it 0.2 to 0.7 eV under the highest, and with nitrogen can put it further. Its conduction edge passes over up to as many empty levels that are spread over fewer than ten atoms.", "run_times": ["r²SCAN and HSE06 on the channel's crystal in our DFT code (8 atoms): 279 s on 16 vCPUs (AMD EPYC).", "melt, quench and vibrations of the glass with PET-MAD, 6 runs (106 atoms): 945 to 2,847 s each on 4 vCPUs (AMD EPYC, Intel Xeon).", "r²SCAN relaxation of the glass in our DFT code, 6 runs (106 atoms): 215 to 670 s each on 16 vCPUs (AMD EPYC, Intel Xeon).", "levels of the glass in our DFT code, once with HSE06 and twice with dielectric-dependent PBE0, 6 runs (106 atoms): 436 to 1,176 s each on 16 vCPUs (AMD EPYC, Intel Xeon).", "melt and quench of the insulator on the channel with PET-MAD, 10 runs (247 atoms): 934 to 1,339 s each on 16 vCPUs (AMD EPYC).", "r²SCAN relaxation of the stack in our DFT code, 10 runs (247 atoms): 540 to 1,476 s each on 16 vCPUs (Intel Xeon)."]}